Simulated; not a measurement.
{"formula": "Cd4SeS3", "space_group": "Pmn2_1", "property": "point defect", "of": {"defect": "Fe on Cd's site", "site": ["Cd", "4b", 0.2439, 0.6624, 0.9828]}, "method": {"name": "r²SCAN+rVV10 supercell at one k-point, searched from several starting structures in PBEsol, corrected for its size, and set against HSE06's band edges", "program": "VASP 6.6.1, with our DFT code for the band edges and the permittivity, and pydefect 0.10.1 for the correction", "known_error": "Twenty-nine levels of Ti to Cu, nearly all in tetrahedral semiconductors, were 0.2 eV from measured ones on average, but both in gaps of over 3.5 eV were 0.8 too high; formation energies were 0.5 eV off for Schottky and Frenkel pairs, nearly all in halides, and a like calculation of neutral oxygen vacancies was 0.8 eV off."}, "notes": ["Charges from +4 to −2 were calculated, in a supercell of 48 atoms whose images lie 9.9 Å apart. There, at one mean-value k-point, away from Γ, VASP relaxed 36 defect structures with PBEsol, and then, with r²SCAN+rVV10, the best at each charge that the defect held. A relaxation stops, often at its first step in the second functional, once it is predicted to gain under 4 meV more in the first or 8 meV in the second, and that gain is counted. One that runs out of steps may have up to 50 meV left. The size correction (after Kumagai and Oba) uses a static permittivity of 8.8 to 9.4 by axis. Of three sites it is on the one that is lowest at a charge of 0, by 0.05 and 0.15 eV in PBEsol. Its other charges were started only there, and on another site its levels may differ.", "Where Fe has a partly filled d or f shell, its levels are less sure, since r²SCAN misplaces such a shell.", "An electron that might trap itself beside it wasn't sought. Only the nearest neighbours are listed, so longer bonds may be left out.", "The remaining notes are on the crystal's structure and ground state.", "The gap in r²SCAN+rVV10 is typically 20 to 30% too narrow, by our tests."], "caution": "Some of these results are doubtful; see the notes after them.", "structure": {"cell": {"a": 8.371, "b": 7.25, "c": 6.812}, "sites": [["Cd", "2a", 0, 0.163, 0], ["Cd", "2a", 0, 0.8217, 0.4838], ["Cd", "4b", 0.2439, 0.6624, 0.9828], ["Se", "2a", 0, 0.1649, 0.6116], ["S", "2a", 0, 0.8295, 0.1113], ["S", "4b", 0.2491, 0.3342, 0.1104]], "relaxed_in": "r²SCAN+rVV10", "starting_structure": "a calculated one from the Alexandria database"}, "values": {"host_band_gap_eV": 2.04, "stable_charges": [1, 0], "transition_levels": [{"charges": "+1/0", "above_valence_band_eV": 1.08, "below_conduction_band_eV": 0.96}], "formation_energy_with_fermi_level_at_valence_band_top_eV": {"+1": -0.74, "0": 0.34, "-1": 3.07}, "formation_energy_with_fermi_level_in_mid_gap_eV": 0.28, "growth_for_these_energies": {"favours_the_defect": "most", "chemical_potentials_from_elements_at_0_K_eV": {"Fe": 0.0, "Cd": -0.51}, "in_equilibrium_with": ["solid CdS from the Materials Project", "solid FeS from the Materials Project"]}, "unpaired_electrons": {"+1": 5, "0": 4}, "capture_of_a_carrier": {"charge_before": 0, "captures": "hole", "zero_phonon_line_eV": 1.08, "relaxation_energy_eV": 0.24, "mean_phonon_energy_meV": 32, "huang_rhys_factor": 7.6, "classical_barrier_to_nonradiative_capture_eV": 0.73, "emission_peak_if_radiative_eV": 0.84, "emission_width_at_300_K_eV": 0.28}}, "ground_state": {"method": "r²SCAN+rVV10", "program": "our DFT code", "energy_above_hull_meV_per_atom": 2, "magnetic_order": "none"}, "notes_on_the_results": {"notes": ["Aligned by the mean electrostatic potential, HSE06's valence-band top lies 0.34 eV below r²SCAN+rVV10's, and its conduction-band bottom 0.26 eV above r²SCAN+rVV10's, whose gap is 1.45 eV with the supercell's settings. Unless it is said below, a deep level stays put while those edges move, so its depth changes by that edge's shift.", "At a charge of 0, with four unpaired electrons and 93% of the atoms' spin on one Fe, it has 3 S at 2.35 Å and 1 Se at 2.48 Å, where Cd had 3 S at 2.53 Å and 1 Se at 2.63 Å. At a charge of +1, with five unpaired electrons and 84% of the atoms' spin on one Fe, it has 3 S at 2.29 Å and 1 Se at 2.42 Å, where Cd had 3 S at 2.53 Å and 1 Se at 2.63 Å.", "These energies put the crystal 2 meV per atom above its competing phases of other formulas, which is within the functional's error, so it is taken as level with them, which narrows the chemical potentials' range or fixes them.", "At a charge of 0 the defect can capture a hole from the valence-band top, which frees 1.08 eV. The atoms then move, by 1.5 amu^½ Å in mass-weighted distance, and give 0.24 eV to phonons, so the emission peaks at 0.84 eV. Of that relaxation, 0.11 eV is the correction for the cell's size, mostly for the ions' polarisation beyond it. The motion and its forces are only those within the cell. By the forces that set off that motion, the phonons' mean energy is 32 meV, and so the Huang–Rhys factor is 7.6. That makes the band 0.21 eV wide at half its height in the cold, and 0.28 eV at 300 K. The two states' parabolas cross 0.73 eV up, which is the classical barrier to capture without light. Any error in HSE06's gap passes into these energies. Stiff modes rule the phonons' mean energy, so the Huang–Rhys factor is a lower bound. This isn't the light of a transition within Fe's own d or f shells, which wasn't calculated. In our tests in GaN, this method's emission peaks were 0.15 to 0.9 eV too low.", "These numbers aren't settled, and are only for information. With the Fermi level at the valence-band top, the formation energy came out at 1.02 eV at a charge of +2.", "With the Fermi level less than 0.74 eV above the valence-band top its energy is below zero, so it would form until it had pushed the Fermi level back."]}, "run_times": {"this_property": ["Our DFT code, r²SCAN single point, 2 runs (16 atoms): 15 s (24 k-points) and 40 s (96 k-points) on 4 vCPUs (AMD EPYC).", "Our DFT code, r²SCAN single point with band energies (16 atoms, 24 k-points, bands at 72 k-points): 18 s on 16 vCPUs (AMD EPYC).", "Our DFT code, r²SCAN single point with band energies (16 atoms, 24 k-points, bands at 5 k-points): 21 s on 4 vCPUs (AMD EPYC).", "Our DFT code, HSE06 single point (16 atoms, 36 k-points): 2.8 min on 16 vCPUs (AMD EPYC).", "Our DFT code, r²SCAN single point with band energies (16 atoms, 54 k-points, bands at 4 k-points): 33 s on 4 vCPUs (Intel Xeon Platinum 8259CL).", "Our DFT code, r²SCAN DFPT Γ-point phonons, permittivity and Born charges with their ground state (16 atoms, 36 k-points, 100-point k-mesh for the density and further k-points of its own for the field's response): 7.2 min on 4 vCPUs (Intel Xeon 6975P-C).", "pydefect, finite-size charge corrections, 40 runs: 2 to 3 s each on 4 vCPUs, summing to 84 s.", "Its runs, timed or not, include those on the perfect crystal, and any on an element, but not those behind its hull of competing phases."]}}